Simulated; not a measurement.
{"formula": "CoGa", "space_group": "Pm-3m", "property": "dilute substitutional solute", "of": {"solute": "Mn"}, "method": {"name": "r²SCAN supercell, relaxed in a fixed cell and corrected for its strain", "program": "dft", "known_error": "In pure non-magnetic metals, plain r²SCAN missed 22 measured heats of solution by 0.13 eV on average and up to 0.5, 32 changes of volume by 0.6 Å³ and up to 3.8, with transition metals' the worst, and 18 bindings with a vacancy by 0.07 eV and up to 0.2, and all three heats at saturation were 0.3 to 0.7 eV too high; no compound was checked; no magnet was checked in this functional."}, "notes": ["One atom of Mn took the place of one of Ga or Co in an antiferromagnetic supercell of 64 atoms that repeats every 9.9 Å, and the atoms were relaxed in the fixed cell. Each of two unlike sites was calculated.", "The remaining notes are on the crystal's structure and ground state.", "r²SCAN can give a metal moments that are too large, or that the real one lacks, and can choose the wrong order."], "caution": "The crystal's structure or ground state is in some doubt; see the notes after the results.", "values": {"replaces": "Ga", "heat_of_solution_from_its_element_eV": -0.32, "chemical_potential_of_the_replaced_atom_for_that_heat_from_its_element_eV": -0.38, "heat_of_solution_at_saturation_eV": 0.24, "change_of_volume_Å3_per_solute_atom": 0.5, "solute_moment_μB": 3.5}, "structure": {"cell": {"a": 2.856}, "sites": [["Co", "1a", 0, 0, 0], ["Ga", "1b", 0.5, 0.5, 0.5]], "relaxed_in": "r²SCAN", "starting_structure": "a measured one from the Crystallography Open Database"}, "ground_state": {"method": "r²SCAN", "program": "dft", "energy_above_hull_meV_per_atom": 0, "magnetic_order": "antiferromagnetic"}, "notes_on_the_results": {"notes": ["Its heat of solution on Ga is −0.32 eV, counted from antiferromagnetic δ-Mn (space group Im-3m, lower in r²SCAN than its usual form), so dissolving it gives off heat. That is for the growth of the host that favours the solute most, with a chemical potential, counted from the element at 0 K, of −0.38 eV for Ga, in equilibrium with elemental Co. The heat would be 0.23 eV on Co, in the growth that favours each. So those differences needn't be site preferences. The Mn prefers the site of Ga to that of Co by 0.70 eV where the host is grown poorest in Ga, and the site of Ga to that of Co by 0.41 eV where it is poorest in Co. At saturation the heat on Ga is 0.24 eV, with chemical potentials, counted from the elements at 0 K, of −0.42 eV for Mn and −0.23 eV for Ga, in equilibrium with solid MnCo₄Ga₃ (structure by analogy). That heat depends on how stable solid MnCo₄Ga₃ really is, for which only a predicted structure was used. The higher the heat at saturation, the less dissolves.", "With the Mn on Ga, relaxing moves the nearest atoms: 8 Co by 0.03 Å outwards; 6 Ga by 0.04 Å inwards. The Mn ends 0.04 Å off the site, and as nearest neighbours has 8 Co at 2.48 to 2.53 Å and 6 Ga at 2.72 to 2.84 Å. By the cell's stress and the host's bulk modulus, each atom of Mn would swell the crystal by 0.5 Å³, or 5% of a mean atom's volume. The Mn has a moment of 3.45 μB. A real solute's may fluctuate or be screened, which this calculation can't show, and its size and heat depend on it. The cell has a net moment of 4.47 μB, along the solute's.", "On Co the Mn would change the volume by +4.9 Å³, has a moment of 3.20 μB, and has 8 Ga at 2.54 Å and 6 Co at 2.77 to 2.82 Å.", "No site between the atoms was calculated. Each cell was relaxed again after the Mn had been pushed 0.3 Å off its place, so that no symmetry could hold it. That gained no more than 0.02 eV. A lower form may still have been missed. Zero-point motion and the entropy of vibrations are left out.", "The remaining notes are on the crystal's structure and ground state.", "In its magnetic order, a distortion strains the crystal by up to 1.9%, which is averaged out in the structure that is given."]}, "run_times": {"this_property": ["Choice of a supercell: 3 s on 16 vCPUs (Intel Xeon).", "r²SCAN single point (4 atoms, 3,072 k-points, spin-polarised): 13 s on 4 vCPUs (AMD EPYC).", "r²SCAN single point, 2 runs (4 atoms, 3,072 k-points, spin-polarised): 9 to 15 s each on 4 vCPUs (AMD EPYC).", "r²SCAN single point, 6 runs (64 atoms, spin-polarised): from 42 s (3×3×3 k-mesh) to 3.8 min (192 k-points) on 16 vCPUs (AMD EPYC), summing to 9.1 min.", "r²SCAN relaxation in a fixed cell, 7 runs (64 atoms, 3×3×3 k-mesh, spin-polarised): from 49 s to 5.1 min (both of those: 5 steps) on 16 vCPUs (AMD EPYC), summing to 16 min.", "Together these used 6.8 vCPU-hours.", "Its runs, timed or not, include those on the perfect crystal, but not any shared ones behind its elements' energies and its competing phases."]}}